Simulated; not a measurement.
{"formula": "NaP", "space_group": "P2_12_12_1", "property": "point defect", "of": {"defect": "Se on P's site", "site": ["P", "4a", 0.1543, 0.1798, 0.1166]}, "method": {"name": "HSE06 supercell at one k-point, with the atoms held where r²SCAN left them after a search in PBEsol, and corrected for its size", "program": "VASP 6.6.1, with our DFT code for the band gap and the permittivities, and pydefect 0.10.1 for the correction"}, "notes": ["Only the nearest neighbours are listed, so longer bonds may be left out.", "The remaining notes are on the crystal's structure and ground state.", "The gap in r²SCAN is typically 20 to 30% too narrow, by our tests."], "caution": "Some of these results are doubtful; see the notes after them.", "values": {"host_band_gap_eV": 1.55, "stable_charges": [1, 0, -1, -3], "further_charges_may_be_stable": true, "transition_levels": [{"charges": "+1/0", "above_valence_band_eV": 0.76, "below_conduction_band_eV": 0.79}, {"charges": "0/-1", "above_valence_band_eV": 1.05, "below_conduction_band_eV": 0.5}, {"charges": "-1/-3", "above_valence_band_eV": 1.47, "below_conduction_band_eV": 0.08}]}, "structure": {"cell": {"a": 5.605, "b": 6.02, "c": 10.084}, "sites": [["Na", "4a", 0.1149, 0.1125, 0.4185], ["Na", "4a", 0.1557, 0.3349, 0.7843], ["P", "4a", 0.1121, 0.5566, 0.5338], ["P", "4a", 0.1543, 0.1798, 0.1166]], "relaxed_in": "r²SCAN", "starting_structure": "a measured one from the Crystallography Open Database"}, "ground_state": {"method": "r²SCAN", "program": "our DFT code", "energy_above_hull_meV_per_atom": 0, "magnetic_order": "none"}, "notes_on_the_results": {"notes": ["Charges from +1 to −3 were calculated, in a supercell of 64 atoms whose images lie 11.7 Å apart. There, at one mean-value k-point, away from Γ, VASP relaxed 21 defect structures with PBEsol, and then, with r²SCAN, the best at each charge that the defect held. A relaxation stops, often at its first step in the second functional, once it is predicted to gain under 4 meV more in the first or 8 meV in the second, and that gain is counted. One that runs out of steps may have up to 50 meV left. The size correction (after Kumagai and Oba) uses a static permittivity of 10.4 to 14.3 by axis. Of two sites it is on the one that is lowest at a charge of +1, by 0.07 eV in PBEsol. Its other charges were started only there, and on another site its levels may differ.", "VASP then ran HSE06 on five of the defect's structures and on the perfect cell, with the atoms held. Those are the states that were stable in r²SCAN or might become so, and the hybrid hasn't tested any other charge. The valence-band top is the perfect cell's highest level, moved by r²SCAN's step from its k-point to the true top, and the gap of 1.6 eV is HSE06's by our DFT code.", "As the Fermi level rises through the gap, the defect's charge goes from +1 to 0, then −1, then −3. (+1/0) lies 0.76 eV above the valence-band top and 0.79 eV below the conduction-band bottom. (0/−1) lies 1.05 eV above the valence-band top and 0.50 eV below the conduction-band bottom. (−1/−3) lies 1.47 eV above the valence-band top and 0.08 eV below the conduction-band bottom. It takes more than one electron at once, but there the charge −2 lies 0.04 eV higher, so near that a negative U isn't shown.", "Counting from the valence-band top, the study from r²SCAN's energies, in the same gap, has (+1/0) at 0.69 eV; (0/−1) at 1.10 eV; (−1/−2) at 1.41 eV; (−2/−3) at 1.49 eV.", "At a charge of +1, it has 2 P at 2.39 to 2.43 Å, where P had 2 P at 2.22 to 2.25 Å. At a charge of 0, with one unpaired electron and 50% of the atoms' spin on one P, it has 1 P at 2.36 Å and 1 Na at 2.81 Å, where P had 2 P at 2.22 to 2.25 Å and 1 Na at 2.98 Å (of which 1 P is now 3.16 Å away), and lies 0.5 Å off the site. At a charge of −1, it has 1 P at 2.38 Å and 3 Na at 2.74 to 2.86 Å, where P had 2 P at 2.22 to 2.25 Å (of which 1 P is now 3.55 Å away), and lies 0.8 Å off the site. At a charge of −3, it has 7 Na at 2.62 to 2.93 Å, where P had 2 P at 2.22 to 2.25 Å and 4 Na at 2.96 to 3.03 Å (of which 2 P are now 3.65 to 3.73 Å away), and lies 1.3 Å off the site, and one Na atom has moved 1.2 Å towards the defect's site.", "That near the conduction-band bottom, and at so high a charge, (−1/−3) may not lie in the gap at all, given the error of the correction for the cell's size.", "Another form of this crystal is 4 meV per atom lower, so this one may be unstable to a distortion that this supercell can't hold."], "on_the_method": {"known_error": "Twenty donors' levels were 0.13 eV from measured ones on average, but the eight deeper than 0.1 eV were 0.3 off and the worst 1.2."}}, "run_times": {"this_property": ["Our DFT code, r²SCAN single point (16 atoms, 36 k-points): 12 s on 4 vCPUs (AMD EPYC).", "Our DFT code, HSE06 single point (16 atoms, 75 k-points): 2.2 min on 16 vCPUs (AMD EPYC).", "Our DFT code, r²SCAN single point with band energies (16 atoms, 75 k-points, bands at 4 k-points): 16 s on 4 vCPUs (AMD EPYC).", "Our DFT code, r²SCAN DFPT Γ-point phonons, permittivity and Born charges with their ground state (16 atoms, 64 k-points, further k-points of its own for the field's response): 80 s on 16 vCPUs (AMD EPYC).", "pydefect, finite-size charge corrections, 26 runs: 2 to 4 s each on 4 vCPUs (AMD EPYC), summing to 77 s.", "Its runs, timed or not, include those on the perfect crystal, and the semilocal search for the defect's structures."]}}